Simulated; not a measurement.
{"film": "amorphous In–Ga–Zn oxide (In:Ga:Zn = 1:3:2)", "defect": "an oxygen vacancy", "series": "Oxygen vacancies in amorphous In–Ga–Zn oxide (In:Ga:Zn = 1:3:2), from site to site", "method": "Plane-wave PAW DFT in our DFT code, at the one k-point (¼, ¼, ¼) and at the film's own fixed lattice. r²SCAN found the structures, with the middle of a smooth cutoff at 330 eV in the searches and then at 540 eV. HSE06, DD-PBE0 and HISS are single points at those structures, at 510 eV. DD-PBE0 has 1/ε∞ = 0.294 of exact exchange, by the film's calculated ε∞, and HISS is a double range-separated hybrid. An even number of electrons was relaxed without spin, and then tested for a lower magnetic state in r²SCAN, but in the hybrids only at saddles with a narrow gap. \"HSE06, relaxed\" is no single point, but has each structure converged again in HSE06. At each charge DFT relaxed starting structures about the site, and for a full shell that stayed there a learned potential proposed more. The lowest form at the site was taken, which needn't be the lowest in the cell. Where hops were searched, it then settled, step by step, into any lower minimum that it reaches with its electrons kept, either over less than 0.2 eV or, if that minimum is no hop away, by a way no higher than its lowest hop. Values are for the settled form unless they say otherwise. A vacancy lies at that O site of the perfect film which is left over when all O are matched to those by the least movement, so it can move while trapped electrons stay on some of the same metals. An ionised one often settles at another site, and its main level then includes that move. Annealing, which wasn't done, would let an ionised one find lower sites and the glass close up further about it, and so raise its levels. A formation energy has the Fermi level at the conduction edge, counts O from ½O₂ and H from ½H₂ at rest, and has Kumagai and Oba's correction for a charge's images. A level (q/q′) is the Fermi level at which those charges tie. Levels are counted from the same method's conduction edge in the perfect cell, with its atoms at rest, so a negative one is in the gap and a positive one in the band. That edge is at Γ, from a 2×2×2 mesh. Electrons that spread over more than a quarter of the atoms are the band's, and give no value. Atoms' shares and charges, lengths and harmonic wavenumbers are r²SCAN's. A free energy adds the ideal gas and three modes for each atom that comes or goes, and no other change in the film's vibrations or edges. To see whether the glass itself had relaxed, each full shell's form was undone, with any missing O put back in the best of up to 25 holes. A form one hop away wasn't, and may include such a gain. It's the end of one of the lowest few hops, and others may end lower. In, Ga and Zn count as bonded to O within 2.65, 2.35 and 2.5 Å, and to H within 2.45, 2.2 and 2.25. A bond to O is broken or made if it passes that by 0.15 Å on both sides. Coordinates are in Å from the O, the vacant site, the H or the middle of two H.", "film's_making": "The film is modelled by 8 cubic, periodic and stoichiometric cells of 168 atoms, with no surface and no hydrogen of their own. A learned potential cooled each from a melt, at 10 K/ps from 1,900 to 700 K, at no pressure. r²SCAN relaxed the cells to zero pressure, though a cube keeps a shear stress of about 1 GPa, and aged them: it put a vacancy (neutral, and +2) or a proton at each O, or a hydride beside each metal atom, relaxed, undid that and relaxed again, and kept any form that was over 0.04 eV lower with no O–O or metal–metal bond. A wider search can still find lower ones. A sputtered or ALD film isn't made so, and its structure may differ.", "known_errors": "At 34 sites r²SCAN's search was repeated with twice the effort and another seed. Of their 60 forms, 49 kept their energy within 0.05 eV. Seven came out lower, by up to 0.4 eV (about 30% of r²SCAN's gap), and four higher, by up to 0.75. Forms in five compositions were relaxed again in cells eight times as large, in r²SCAN at the lower cutoff and with no new search. Some bare vacancies then gave their electrons to the band, and fell by 0.4 to 1.5 eV (30% of r²SCAN's gap or more), so the small cell can hold forms that a film wouldn't. They were all three neutral ones whose filled level lay within 0.3 eV of the conduction edge, three of 13 from there to 0.7, and seven of nine at +1 within 0.6, but none of 13 deeper forms. With electrons kept at the defect, 39 levels moved by 0.05 eV (root mean square; 4% of that gap), and 81 formation energies by 0.06, but 20 others, in which more than five atoms move over 0.5 Å, by 0.18 (15%). At the same structures, 16 r²SCAN levels differed in VASP by 0.04 eV, and 40 formation energies by 0.07 (root mean squares; 3 and 5% of the gap). From each method's conduction edge, 29 levels lay on average 0.57 eV higher in r²SCAN than in the RPA with G₀W₀'s edge, and 0.40 higher in HSE06 (19 and 14% of G₀W₀'s gap). DD-PBE0's and HISS's differed from the RPA's by 2 and 5% of it (root mean squares), though their gaps are 17% wider. Where the ionised vacancy barely stays at its site, how far it settles depends on the search. ", "lab_check": "We found no measured thermodynamic level or formation energy of this defect in an amorphous film, so those and their trends with composition are unchecked. In crystalline ZnO, each method makes the vacancy deep, with no stable +1 charge, as is observed. Its filled level's depth there was 32% (1.0 eV) less than its absorption peak's energy in HSE06, which misses our bar of 0.8 eV, and 9 to 11% less in DD-PBE0 and HISS. With no bar set, 53 neutral vacancies' filled levels in amorphous InGaZnO₄ were compared with the mean optical depths of states in two sorts of transistor, which were put down to vacancies only by comparison with DFT. On average HSE06's were 17 and 31% too shallow, DD-PBE0's 36 and 13% too deep, and HISS's within 15%. HSE06's gap of amorphous InGaZnO₄ is 21% under measured ones, and DD-PBE0's and HISS's are 8 to 9% over.", "cell": {"atoms": "In12 Ga36 Zn24 O96", "side_Å": 12.89, "film's_density_g/cm³": 5.48}, "site": "cell 5, site 165 (Ga2Zn), an O that was chosen at random, apart from its cell's others", "that_O_in_the_perfect_film": {"its_metals_(and_how_many_O_each_has)": "Ga at 1.85 Å (4 O), Ga at 1.87 Å (4 O), Zn at 1.93 Å (4 O)", "Bader_charge_e": -1.3, "electron's_potential_energy_over_the_mean_at_O_eV": -0.17, "atoms_within_3.5_Å_xyz": "O 0.00 0.00 0.00; Ga -1.81 0.37 -0.10; Ga 0.88 -0.91 -1.38; Zn 0.77 -0.28 1.75; O 1.13 -2.56 -0.64; O -0.12 -0.79 -2.96; O -2.65 -0.90 -1.26; O -2.62 0.40 1.57; O -2.25 1.89 -0.98; O 2.41 -0.29 -2.21; O 1.91 1.06 2.62; O -0.30 -1.27 3.17"}, "cell's_gap_eV": {"r²SCAN": 1.63, "HSE06": 2.81, "DD-PBE0": 3.96, "HISS": 3.77, "HSE06, relaxed": 2.85}, "calculated_static_permittivity_in_the_correction": 11.3, "charges": [{"charge": "+2", "starting_structures": "27, of which 6 went to another place or bonding", "has_settled_at_another_O_site": {"its_metals_(and_how_many_O_each_has)": "Ga at 1.86 Å (4 O), Zn at 1.94 Å (4 O), In at 2.14 Å (5 O)", "Bader_charge_e": -1.3, "electron's_potential_energy_over_the_mean_at_O_eV": 0.31}, "from_the_chosen_site_Å": 3.08, "film's_change": {"furthest_move": "O by 3.35 Å", "move_over_0.5_Å": "3 O, 1 Ga and 1 In", "bonds_broken": "2 In–O and 1 Zn–O", "bonds_made": "2 In–O, 3 Ga–O and 1 Zn–O"}, "atoms_within_3.5_Å_xyz": "Zn 0.55 -1.10 2.07; O 0.27 1.60 -2.23; O -2.21 -1.40 -1.01; In -1.35 2.54 0.56; O -0.84 -2.34 1.69; O 0.62 2.98 0.19; Ga 1.56 0.50 -2.79; Ga -1.80 -2.73 0.17; O 2.38 -1.63 1.61; O 0.21 -0.93 -3.20; O 2.83 -0.39 -1.75; O -3.11 1.15 0.57; Ga -1.59 -1.21 -2.78; O 1.17 0.25 3.25; Zn 3.43 -0.69 0.08", "formation_energy_eV": {"r²SCAN": 4.26, "HSE06": 4.73, "DD-PBE0": 5.79, "HISS": 5.99, "HSE06, relaxed": 4.79}, "of_which_the_images'_correction_in_r²SCAN_eV": 0.45, "a_lower_form_one_hop_away": {"hop": "the vacancy moves", "barrier_in_r²SCAN_eV": 0.87, "formation_energy_eV": {"r²SCAN": 4.16, "HSE06": 4.51, "DD-PBE0": 5.55, "HISS": 5.65, "HSE06, relaxed": 4.56}}, "formation_energy_at_the_chosen_site,_before_it_settles_eV": {"r²SCAN": 5.82, "HSE06": 6.25, "DD-PBE0": 7.26, "HISS": 7.36, "HSE06, relaxed": 6.21}}, {"charge": "+1", "starting_structures": "4, of which 1 gave electrons to the conduction band", "trapped_electrons": {"of_the_highest_filled_level": "Ga with 3 O has 24% (and gains 0.44 e), Ga with 3 O has 17% (and gains 0.32 e)", "closest_of_those_metals": "Ga–Ga at 2.91 Å, against 3.24 in the perfect film"}, "film's_change": {"furthest_move": "O by 1.51 Å", "move_over_0.5_Å": "1 O and 1 In", "bonds_broken": "1 In–O", "bonds_made": "1 In–O and 1 Zn–O"}, "trapped_electrons'_Kohn–Sham_level_eV": {"r²SCAN": -1.17, "HSE06": -1.86, "DD-PBE0": -2.91, "HISS": -2.55, "HSE06, relaxed": -1.83}, "formation_energy_eV": {"r²SCAN": 5.58, "HSE06": 5.8, "DD-PBE0": 6.36, "HISS": 6.61, "HSE06, relaxed": 5.81}, "of_which_the_images'_correction_in_r²SCAN_eV": 0.12}, {"charge": "0", "starting_structures": "25", "trapped_electrons": {"of_the_highest_filled_level": "Ga with 3 O has 12% (and gains 0.59 e), Ga with 3 O has 11% (and gains 0.47 e), Zn with 3 O has 10% (and gains 0.27 e)", "closest_of_those_metals": "Ga–Ga at 2.87 Å, against 3.24 in the perfect film"}, "film's_change": {"furthest_move": "O by 0.23 Å"}, "atoms_within_3.5_Å_xyz": "Ga -1.58 0.32 -0.06; Ga 0.79 -0.79 -1.24; Zn 0.73 -0.29 1.63; O 0.99 -2.48 -0.55; O -2.09 1.84 -0.94; O -2.57 -0.91 -1.22; O -2.55 0.40 1.55; O -0.09 -0.77 -2.91; O 2.38 -0.20 -2.00; O 1.84 1.06 2.58; O -0.29 -1.26 3.10; O 2.21 -1.55 2.14", "trapped_electrons'_Kohn–Sham_level_eV": {"r²SCAN": -1.49, "HSE06": -2.26, "DD-PBE0": -3.29, "HISS": -2.91, "HSE06, relaxed": -2.23}, "formation_energy_eV": {"r²SCAN": 4.56, "HSE06": 4.45, "DD-PBE0": 4.56, "HISS": 4.95, "HSE06, relaxed": 4.44}, "a_lower_form_one_hop_away": {"hop": "the vacancy moves", "barrier_in_r²SCAN_eV": 0.93, "formation_energy_eV": {"r²SCAN": 4.18, "HSE06": 4.06, "DD-PBE0": 4.22, "HISS": 4.71}}}], "level_(+2/0)_from_the_conduction_edge_eV": {"r²SCAN": 0.15, "HSE06": -0.14, "DD-PBE0": -0.61, "HISS": -0.52, "HSE06, relaxed": -0.17}, "that_level_with_the_lower_forms_one_hop_away_eV": {"r²SCAN": 0.01, "HSE06": -0.22, "DD-PBE0": -0.66, "HISS": -0.47}, "stable_charge_at_the_conduction_edge,_before_any_hop": {"r²SCAN": "+2", "HSE06": "0", "DD-PBE0": "0", "HISS": "0", "HSE06, relaxed": "0"}, "those_methods_agree_on_it": false, "levels_with_every_charge_at_the_chosen_site_eV": {"(+2/0)": {"r²SCAN": -0.63, "HSE06": -0.9, "DD-PBE0": -1.35, "HISS": -1.21, "HSE06, relaxed": -0.88}, "(+2/+1)": {"r²SCAN": -0.24, "HSE06": -0.45, "DD-PBE0": -0.9, "HISS": -0.75, "HSE06, relaxed": -0.4}, "(+1/0)": {"r²SCAN": -1.02, "HSE06": -1.35, "DD-PBE0": -1.79, "HISS": -1.66, "HSE06, relaxed": -1.37}}, "correlation_energy_U_there,_the_second_electron's_level_less_the_first's_eV": {"r²SCAN": -0.78, "HSE06": -0.9, "DD-PBE0": -0.89, "HISS": -0.91, "HSE06, relaxed": -0.97}, "notes": ["At charge +1, the program warns of unconfirmed_state in HSE06, DD-PBE0, HISS and relaxed HSE06."], "note_on_the_runs": "A run of rough relaxations has up to four, with the time of all and the steps of the longest.", "run_times": ["rough r²SCAN relaxations of a search, in our DFT code, 26 runs (167 to 168 atoms): 65 to 596 s each on 8 vCPUs (AMD EPYC, Intel Xeon).", "relaxations with a learned potential, and not DFT, 2 runs (167 atoms): 5 to 6 s each on one shared H100.", "r²SCAN relaxation and single point, in our DFT code, 5 runs (167 to 168 atoms): 194 to 1,404 s each on 8 vCPUs (AMD EPYC, Intel Xeon).", "single points in HSE06, DD-PBE0, HISS, with the search for lower states, in our DFT code, 4 runs (167 to 168 atoms): 39 to 50 s each on one H200.", "HSE06 relaxation and single point, in our DFT code, 4 runs (167 to 168 atoms): 24 to 32 s each on one H200.", "rough r²SCAN relaxations of a search, in our DFT code, 2 runs (167 atoms): 233 to 288 s each on 4 vCPUs (AMD EPYC, Intel Xeon).", "single points in HSE06, DD-PBE0, HISS, with the search for lower states, in our DFT code (167 atoms): 175 s on one H100.", "HSE06 relaxation and single point, in our DFT code (167 atoms): 92 s on one H100.", "the molecule O₂ in each method, in our DFT code (2 atoms): 68 s on one H200.", "r²SCAN force constants by finite differences, in our DFT code (168 atoms): 231 s on 8 vCPUs (AMD EPYC).", "single points in r²SCAN, HSE06, DD-PBE0, HISS, with the search for lower states, in our DFT code (168 atoms): 118 s on one H200.", "single points in HSE06, with the search for lower states, in our DFT code (168 atoms): 45 s on one H100."]}